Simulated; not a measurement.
{"formula": "Mg2SbN3", "space_group": "Cmc2_1", "property": "lattice thermal conductivity", "of": {"temperature_K": 300}, "method": {"name": "the phonons' Boltzmann equation with three-phonon, four-phonon and isotope scattering, and wave-like tunnelling between branches, on forces from r²SCAN", "program": "The DFT code, phono3py 4.13 and FourPhonon 1.3, with our own scripts for the force constants", "known_error": "In our test of r²SCAN near 300 K on 44 crystals that are bonded in three dimensions, it lay typically 13% above single crystals' measured values and 50% above polycrystals', and one in ten was off by a factor of 2."}, "notes": ["The crystal is taken as perfectly ordered, and any mixing of its elements on one kind of site, as in a solid solution, would usually lower the conductivity, and greatly if their masses differ widely.", "The conductivity is a mean over directions, for the perfect lattice as it is at 0 K, whether or not that survives to this temperature.", "The force constants were fitted to the forces in 118 randomly displaced supercells, with Born charges found by perturbation theory with r²SCAN.", "The strongest bonds set the cubic forces' share, which says little of a loosely held atom.", "The carriers' medians are weighted by the heat that each mode carries, and that of the free path needn't be the product of the other two. These medians follow whichever modes still carry the heat, so more scattering can raise them.", "Branches are counted from the lowest at each wavevector.", "The phonons' mesh has 810 wavevectors, and a listed mode's share of the heat is that of all its equivalent wavevectors together. The modes nearest Γ also stand for the longer waves that the mesh misses, so their shares, and those of the lowest frequencies, depend on the mesh.", "The grains' walls are taken to scatter every phonon. The values by axis within one grain have the bulk crystal's tunnelling.", "An element's sites are numbered in the order in which the structure lists them.", "Wavevectors q are in the reciprocal axes of the conventional cell.", "The values leave out spin–orbit coupling.", "The remaining notes are on the crystal's structure and ground state.", "The gap in r²SCAN is typically 20 to 30% too narrow, by our tests."], "values": {"conductivity_W_per_m_K": 42, "conductivity_by_axis_W_per_m_K": {"a": 38, "b": 39, "c": 48}, "isotopically_pure_conductivity_W_per_m_K": 43, "conductivity_in_100_nm_grains_W_per_m_K": 15, "conductivity_by_axis_within_one_100_nm_grain_W_per_m_K": {"a": 12, "b": 13, "c": 20}, "frequency_below_which_heat_is_carried_in_100_nm_grains_cm-1": {"50%": 114, "90%": 278}, "percent_of_heat_by_the_lowest_three_branches_in_100_nm_grains": 57, "lattice_thermal_diffusivity_mm2_per_s": 19, "isochoric_heat_capacity_MJ_per_m3_K": 2.22, "heat_carriers": {"median_free_path_nm": 280, "median_speed_km_per_s": 3.7, "median_lifetime_ps": 65, "percent_of_heat_capacity_that_carries_half_the_heat": 0.84}, "frequency_below_which_heat_is_carried_cm-1": {"50%": 69, "90%": 211}, "percent_of_heat_by_frequency_cm-1": {"0 to 50": 33, "50 to 100": 40, "100 to 150": 11, "150 to 200": 5, "200 to 250": 5, "250 to 300": 4, "over 300": 2}, "percent_of_heat_by_branch": {"1": 32, "2": 30, "3": 21, "4": 1, "5": 2, "6": 1, "7 to 36": 13}, "modes_that_carry_the_most_heat": [{"branch": 1, "at": "q = (1/5, 0, 0)", "equivalent_wavevectors": 2, "frequency_cm-1": 25, "speed_km_per_s": 3.8, "lifetime_ps": 690, "percent_of_heat": 2.8}, {"branch": 3, "at": "q = (1/5, 0, 0)", "equivalent_wavevectors": 2, "frequency_cm-1": 46, "speed_km_per_s": 6.9, "lifetime_ps": 190, "percent_of_heat": 2.6}, {"branch": 3, "at": "q = (0, 1/9, 0)", "equivalent_wavevectors": 2, "frequency_cm-1": 43, "speed_km_per_s": 6.7, "lifetime_ps": 190, "percent_of_heat": 2.3}, {"branch": 2, "at": "q = (0, 1/9, 0)", "equivalent_wavevectors": 2, "frequency_cm-1": 25, "speed_km_per_s": 4.0, "lifetime_ps": 500, "percent_of_heat": 2.1}, {"branch": 2, "at": "q = (1/5, 1/9, 1/9)", "equivalent_wavevectors": 8, "frequency_cm-1": 44, "speed_km_per_s": 3.8, "lifetime_ps": 160, "percent_of_heat": 2.0}, {"branch": 3, "at": "q = (0, 0, 1/9)", "equivalent_wavevectors": 2, "frequency_cm-1": 49, "speed_km_per_s": 6.9, "lifetime_ps": 130, "percent_of_heat": 1.9}, {"branch": 1, "at": "q = (1/5, 1/9, 0)", "equivalent_wavevectors": 4, "frequency_cm-1": 34, "speed_km_per_s": 3.7, "lifetime_ps": 300, "percent_of_heat": 1.9}, {"branch": 1, "at": "q = (0, 1/9, 0)", "equivalent_wavevectors": 2, "frequency_cm-1": 24, "speed_km_per_s": 3.7, "lifetime_ps": 510, "percent_of_heat": 1.9}], "heat_capacity_weighted_anharmonic_linewidth_percent_of_frequency": 0.48, "cubic_forces_at_classical_thermal_displacements_percent_of_harmonic": 16, "four_phonon_percent_of_heat_carrying_phonons_scattering": 2, "tunnelling_percent_of_conductivity": 0}, "structure": {"cell": {"a": 10.257, "b": 5.897, "c": 5.357}, "sites": [["Mg", "8b", 0.1703, 0.1622, 0], ["Sb", "4a", 0, 0.3244, 0.4942], ["N", "4a", 0, 0.347, 0.8752], ["N", "8b", 0.1606, 0.1745, 0.3893]], "relaxed_in": "r²SCAN", "starting_structure": "a calculated one from the Materials Project"}, "ground_state": {"method": "r²SCAN", "program": "dft", "energy_above_hull_meV_per_atom": 0, "magnetic_order": "none"}, "notes_on_the_results": {"notes": ["The conductivity would be 2% higher without four-phonon scattering, and 2% lower in the relaxation-time approximation.", "Our own correction for the longest sound waves, which phono3py's mesh samples poorly, gives 14% of the conductivity.", "By the fitted force constants, the lowest optical mode at Γ is 140 cm⁻¹, moving the atoms mostly along a, with 73% of its kinetic energy on Sb, 14% on N (12% on N2) and 13% on Mg; and the lowest mode of the waves that double the cell, at the zone-boundary point q = (1, 0, 0), is 101 cm⁻¹, moving the atoms mostly along c, with 81% of its kinetic energy on Sb and 11% on N.", "A separate calculation of its harmonic spectrum, by frozen waves, found no imaginary mode at its own wavevectors.", "The remaining notes are on the crystal's structure and ground state.", "An estimate puts this formula's other structure higher. It rests on a stored DFT result in the DFT code's r²SCAN+rVV10, shifted by a fit to the scale of the DFT code's r²SCAN. Only the shift depends on a structure that a learned potential relaxed."]}, "run_times": {"this_property": ["Drawing of randomly displaced supercells: 2 s on 4 vCPUs (AMD EPYC).", "r²SCAN single point, 84 runs: from 8 s (48 atoms, 9 k-points) to 19 s (60 atoms, 16 k-points) on 16 vCPUs, summing to 16 min.", "r²SCAN single point, 38 runs: from 13 s (36 atoms, 9 k-points) to 22 s (48 atoms, 2×2×2 k-mesh) on 4 vCPUs (AMD EPYC), summing to 11 min.", "r²SCAN DFPT permittivity and Born charges with their ground state (12 atoms, 96 k-points, further k-points of its own for the field's response): 35 s on 16 vCPUs (AMD EPYC).", "phono3py and FourPhonon, phonon Boltzmann transport with three-phonon scattering and randomly sampled four-phonon processes, after a fit of force constants to given forces (12 atoms, 810 three-phonon q-points): 4.0 min on 16 vCPUs (AMD EPYC).", "Together these used 6.2 vCPU-hours."]}}